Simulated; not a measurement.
{"formula": "NaFeO2", "space_group": "Pna2_1", "property": "relaxed structure and ground state", "method": {"name": "PBE0", "program": "dft", "in_general": "The crystal is relaxed with density functional theory in a plane-wave PAW code, using PBE0, a hybrid functional with a quarter of exact exchange, with spin. DFT starts from a learned potential's guess (PET-MAD or PET-OMat) where that lies near the starting structure, and from the starting structure too where the guess goes far. A few collinear magnetic orders are tried wherever a moment survives, and the relaxation keeps the starting symmetry unless such an order lowers it. All this is at 0 K, for perfectly ordered crystals, without zero-point energy, spin–orbit coupling, a Hubbard U or long-range dispersion forces. Here r²SCAN relaxes each crystal first and searches its magnetic orders. PBE0 then relaxes it again on a coarser k-mesh, and its energy is corrected to the usual mesh by the change that r²SCAN shows between the two. In HSE06, where we tested it, that leaves an error of about 2 meV per atom in an insulator, and up to 20 in a metal. Where both functionals give a crystal no moments and a gap of over 0.15 eV, and r²SCAN shows that the coarser mesh displaces its structure, that is corrected in the same way."}, "structure": {"cell": {"a": 5.695, "b": 7.089, "c": 5.394}, "sites": [["Na", "4a", 0.078, 0.1224, 0], ["Fe", "4a", 0.0683, 0.6268, 0.0129], ["O", "4a", 0.0437, 0.5879, 0.3536], ["O", "4a", 0.1151, 0.1626, 0.4322]], "relaxed_in": "PBE0", "starting_structure": "a measured one from the Crystallography Open Database", "before_relaxation": {"space_group": "Pna2_1", "cell": {"a": 5.672, "b": 7.136, "c": 5.377}, "sites": [["Na", "4a", 0.084, 0.151, 0], ["Fe", "4a", 0.062, 0.63, 0.011], ["O", "4a", 0.043, 0.584, 0.35], ["O", "4a", 0.12, 0.153, 0.438]]}}, "values": {"volume_Å3_per_atom": 13.61, "density_g_per_cm3": 3.38, "formation_energy_eV_per_atom": -1.807, "band_gap_eV": 5.38, "least_direct_gap_eV": 5.47, "magnetic_order": "antiferromagnetic", "net_spin_moment_μB_per_formula_unit": 0.0, "largest_atomic_spin_moment_μB": 3.74}, "measured": ["Measured at an unlisted temperature: a = 5.672 Å, b = 7.136 Å and c = 5.377 Å (Bertaut et al., Journal de physique, 1964; COD 1008191). The relaxed volume is 0.1% larger. In the measured cell, the relaxed fractional coordinates put every atom within 0.21 Å of its measured place."], "notes_on_the_results": {"notes": ["Relaxed NaFeO₂: space group Pna2_1, 16 atoms in the primitive cell, 13.61 Å³ per atom, 3.38 g/cm³", "Neighbours: Na has 5 O (4 at 2.31 to 2.36 and 1 at 3.08 Å) [2 more O at 3.59 to 3.64 Å]. Fe has 4 O (2 at 1.86 and 2 at 1.87 Å) [FeO₄ tetrahedron]. O1 has 2 Fe at 1.86 Å (127° apart) and 2 Na at 2.31 Å. O2 has 2 Fe at 1.87 Å (126° apart) and 3 Na (1 at 2.33, 1 at 2.36 and 1 at 3.08 Å). The shortest Na–Fe distance is 3.28 Å, Na–Na 3.33 Å and Fe–Fe 3.33 Å.", "DFT ends in this structure both from the starting structure and from a learned potential's guess. Those two relaxations were in r²SCAN, from whose result PBE0 went on.", "Formation energy: −1.807 eV per atom, from bcc Na (space group Im-3m), ferromagnetic bcc Fe (space group Im-3m) and O₂ molecules.", "Magnetism: antiferromagnetic, with no net moment. Spins are opposed in all of the Fe–Fe pairs at 3.34 Å. The spins form alternating (010) layers, 1.8 Å apart. The moments within atomic spheres, whose radii are about 0.4 of each atom's shortest bond and so grow with it, are Fe ±3.74 μB. r²SCAN searched the magnetic orders from 14 collinear starts, and its best with opposed spins was then relaxed in PBE0, as were parallel spins. In PBE0 it lies 282 meV per Fe below them. In r²SCAN itself, the best order with opposed spins lies 411 meV per Fe below parallel spins.", "r²SCAN had relaxed the crystal to 13.44 Å³ per atom.", "Band gap (PBE0): 5.38 eV, indirect, from the zone-boundary point k = (0.5, 0.5, 0.5) to Γ. The least direct gap is 5.47 eV, at the zone-boundary point k = (0.5, 0.5, 0.5). On this structure r²SCAN's gap is 2.66 eV, from the zone-boundary point k = (0, 0.5, 0.5) to the zone-boundary point k = (0.5, 0.5, 0.5), and its least direct gap is 2.68 eV. Here k is in the reciprocal axes of the conventional cell."]}, "run_times": {"this_calculation": ["r²SCAN single point, 17 runs: from 6 s (16 atoms, 36 k-points, light settings) to 26 s (16 atoms, 36 k-points, spin-polarised) on 4 vCPUs (AMD EPYC), summing to 3.7 min.", "r²SCAN single point, 7 runs (spin-polarised): from 6 s (32 atoms, 18 k-points, light settings) to 47 s (32 atoms, 16 k-points, light settings) on 16 vCPUs, summing to 2.1 min.", "r²SCAN relaxation, 3 runs (16 atoms, spin-polarised): from 9 s (36 k-points, 5 steps) to 19 s (48 k-points, 6 steps) on 16 vCPUs (AMD EPYC), summing to 38 s.", "PBE0 single point, 2 runs (16 atoms, 36 k-points, spin-polarised): 41 to 81 s each on 16 vCPUs (AMD EPYC).", "PBEsol+U single point, 2 runs (16 atoms, 18 k-points, spin-polarised): 5 to 6 s each on 4 vCPUs (AMD EPYC).", "PBE0 single point, 2 runs (16 atoms, 36 k-points, spin-polarised): 2.6 min each on 16 vCPUs (AMD EPYC).", "PBE0 relaxation, 2 runs (16 atoms, 36 k-points, spin-polarised, 4 steps): 1.8 to 2.0 min each on 16 vCPUs.", "r²SCAN single point with band energies, 2 runs (16 atoms, 200 k-points, spin-polarised): 18 s (bands at 30 k-points) and 22 s (bands at 102 k-points) on 16 vCPUs (AMD EPYC).", "PBE0 single point with band energies (16 atoms, 36 k-points, bands at 4 k-points, spin-polarised): 64 s on 16 vCPUs (AMD EPYC).", "Together these used 4.4 vCPU-hours."]}}